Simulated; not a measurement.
{"formula": "RbAg2VO4", "space_group": "I-42m", "property": "relaxed structure and formation energy", "method": {"name": "r²SCAN", "program": "dft", "known_error": "On oxides and halides in our tests, it missed measured formation enthalpies by 0.07 eV per atom and volumes by 1% on average. Its competing phases and elements may have used any of our builds. Put on one zero, their energies agreed within 0.13 meV per atom in nine of ten, but about one magnetic run in fifty ended in another state."}, "notes": ["A learned potential took the relaxation's first steps, and DFT finished it. No distortion of lower symmetry was looked for, except any that an order of spins or orbitals brings, so the crystal may be unstable against one.", "The hull is built from a list of measured and predicted phases of these elements, in the same method. Most of those were relaxed by a learned potential and then loosely by DFT, which in a few left the potential's cell as it was.", "In our tests the cohesive energies of 22 transition metals missed by 0.4 eV per atom on average, and a compound carries its elements' errors in proportion.", "The formation energy is relative to bcc Rb, fcc Ag, bcc V and O₂ molecules.", "Our list of phases has no other structure of this formula, so none was compared.", "r²SCAN puts Cu's and Ag's filled d levels too high, so such a compound's gap is typically 0.8 to 1.5 eV too narrow, and can close."], "values": {"formation_energy_eV_per_atom": -1.631, "energy_above_hull_meV_per_atom": 17, "cohesive_energy_eV_per_atom": 4.45, "band_gap_eV": 1.74, "gap_is_direct": false, "least_direct_gap_eV": 1.79, "density_g_per_cm3": 5.46, "volume_Å3_per_atom": 15.81, "magnetic_order": "none", "dimensions_of_bonding": 3, "is_polar": false, "nearest_neighbours_Å": {"V–O": 1.73, "Ag–O": 2.33, "Rb–O": 2.91}, "neighbours": {"Rb": "8 O (4 at 2.91 and 4 at 3.04 Å) [distorted RbO₈ triangular dodecahedron]", "Ag": "4 O at 2.33 Å [AgO₄, with angles of 98 and 137°]", "V": "4 O at 1.73 Å [VO₄ tetrahedron]", "O": "1 V at 1.73 Å, 2 Ag at 2.33 Å and 2 Rb at 2.91 and 3.04 Å"}, "shortest_distances_of_other_pairs_Å": {"Rb–Ag": 3.46, "Ag–V": 3.46, "Rb–V": 3.69, "Ag–Ag": 3.69}, "lowest_mixture_of_other_formulas": [{"formula": "Rb5V3O10", "space_group": "P4_12_12", "share_of_atoms": 0.45, "formation_energy_eV_per_atom": -2.49, "structure_is_from": "the Materials Project"}, {"formula": "Ag3VO4", "space_group": "C2/c", "share_of_atoms": 0.4, "formation_energy_eV_per_atom": -1.264, "structure_is_from": "the Materials Project"}, {"formula": "Ag2O", "space_group": "Pn-3m", "share_of_atoms": 0.15, "formation_energy_eV_per_atom": -0.148, "structure_is_from": "the Materials Project"}], "energy_above_that_mixture_meV_per_atom": 17}, "structure": {"cell": {"a": 5.852, "c": 7.388}, "sites": [["Rb", "2a", 0, 0, 0], ["Ag", "4d", 0, 0.5, 0.25], ["V", "2b", 0, 0, 0.5], ["O", "8i", 0.1699, 0.1699, 0.3645]], "relaxed_in": "r²SCAN", "before_relaxation": {"source": "a calculated one from the Alexandria database", "space_group": "I-42m", "cell": {"a": 5.92, "c": 7.666}, "sites": [["Rb", "2a", 0, 0, 0], ["Ag", "4d", 0, 0.5, 0.25], ["V", "2b", 0, 0, 0.5], ["O", "8i", 0.171, 0.171, 0.3663]]}}, "notes_on_the_results": {"notes": ["Through its 4 O, Ag shares corners with 4 Ag (Ag–O–Ag 125°) and 4 V. Through its 4 O, V shares corners with 8 Ag. That count leaves out Rb.", "No moments survive from a start with parallel spins.", "The band gap is indirect, from the zone-boundary point k = (0, 0, 1) to Γ. The least direct gap lies at the zone-boundary point k = (0, 0, 1). Here k is in the reciprocal axes of the conventional cell."]}, "run_times": {"relaxation_and_ground_state": ["The learned potential PET-OMat, first guess at the structure, which DFT may not use (8 atoms): 6 s on 4 vCPUs (AMD EPYC).", "r²SCAN single point, 2 runs (8 atoms): 10 s (7×7×7 k-mesh) and 11 s (75 k-points, spin-polarised) on 4 vCPUs (Intel Xeon).", "r²SCAN relaxation (8 atoms, 75 k-points, 5 steps): 12 s on 4 vCPUs (Intel Xeon).", "r²SCAN single point with band energies, 2 runs (8 atoms, 75 k-points): 8 s (bands at 6 k-points) and 11 s (bands at 62 k-points) on 4 vCPUs (Intel Xeon).", "Together these used 3.9 vCPU-minutes."]}}